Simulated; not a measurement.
{"formula": "ZrMnCoP2", "space_group": "I-4m2", "property": "Bader charges", "method": {"name": "r²SCAN, with Bader's analysis of the density", "program": "our DFT code", "known_error": "In our tests on over 100 crystals, our DFT code's and VASP's mean charges of an element differed by 0.01 e in the median, and by about 0.3 e at most, in perchlorates, where our DFT code's match a calculation with all the electrons."}, "notes": ["A Bader charge is not an oxidation state: in a salt it's usually smaller, and in an alloy it also counts how the atoms share the space.", "Our own script averages the atoms' charges, and gives any maximum of the density on a bond between two like atoms of a non-metal or metalloid to those atoms.", "Electrons between the atoms, as in an electride, count as an atom's unless the density has a maximum there.", "The remaining notes are on the crystal's structure and ground state.", "r²SCAN puts the magnetic metals Cr, Fe and Co too low in energy beside many of their compounds, so one that has been made can seem unstable, most of all where that element is among its competing phases."], "values": {"mean_charges_e": {"Zr": 1.71, "Mn": 0.24, "Co": -0.13, "P": -0.91}, "mean_basin_volumes_Å3": {"Zr": 13.1, "Mn": 10.2, "Co": 10.7, "P": 14.9}}, "structure": {"cell": {"a": 3.717, "c": 9.245}, "sites": [["Zr", "2a", 0, 0, 0], ["Mn", "2c", 0, 0.5, 0.25], ["Co", "2d", 0, 0.5, 0.75], ["P", "4e", 0, 0, 0.3744]], "relaxed_in": "r²SCAN", "starting_structure": "a calculated one from the Alexandria database"}, "ground_state": {"method": "r²SCAN", "program": "our DFT code", "energy_above_hull_meV_per_atom": 168, "magnetic_order": "none"}, "run_times": {"this_property": ["Our DFT code, r²SCAN single point with Bader charges (5 atoms, 1,600 k-points): 26 s on 4 vCPUs (Intel Xeon)."]}}